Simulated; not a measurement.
{"formula": "CaO", "space_group": "Fm-3m", "property": "sound speeds, the Debye temperature, and rough estimates of the thermal conductivity", "method": {"name": "Christoffel's equation for sound, starting from the crystal as relaxed in BLYP", "program": "dft", "run_in": "BLYP", "by_quantity": ["Debye temperature, longitudinal speed of sound, transverse speed of sound: BLYP, from the elastic constants"], "in_general": "The elastic constants, from strained cells in the ground state's own method, give the speeds and the Debye temperature. Cahill's model gives the conductivity of a glass, and Slack's formula a rough one for the crystal, with no scattering calculated and the anharmonicity guessed from Poisson's ratio. In our test on 51 measured crystals, with r²SCAN's elastic constants, Slack's was typically off by a factor of 2.6, either way. The ground state's own program gives the stresses. Our own scripts fit the elastic constants to them, and apply the published formulas."}, "structure": {"cell": {"a": 4.87}, "sites": [["Ca", "4a", 0, 0, 0], ["O", "4b", 0.5, 0.5, 0.5]], "relaxed_in": "BLYP", "starting_structure": "a measured one from the Crystallography Open Database"}, "values": {"longitudinal_sound_speed_of_a_polycrystal_in_km/s": 7.83, "shear_sound_speed_of_a_polycrystal_in_km/s": 4.72, "Debye_mean_of_the_sound_speeds_in_km/s": 5.22, "highest_sound_speed_in_any_direction_in_km/s": 7.94, "lowest_sound_speed_in_any_direction_in_km/s": 4.53, "acoustic_impedance_of_a_polycrystal_in_MRayl": 25.3, "Debye_temperature_from_the_elastic_constants_in_K": 638, "least_lattice_thermal_conductivity_at_300_K_by_Cahill's_model_in_W/(m_K)": 1.27, "lattice_thermal_conductivity_at_300_K_by_Slack's_formula_in_W/(m_K)": 67.8}, "notes_on_the_results": {"notes": ["Sound, from the elastic constants by the DFT code's BLYP: in a polycrystal 7.83 km/s lengthwise and 4.72 in shear, from a bulk modulus of 102 GPa, a shear modulus of 72.0 GPa and a density of 3.23 g/cm³. Its acoustic impedance is 25.3 MRayl.", "The three waves' speeds in km/s are 7.68, 4.86 and 4.86 along a. Over all directions they range from 4.53 to 7.94.", "Debye temperature: 638 K, from a mean speed of 5.22 km/s, which is over the single crystal's directions and weights the slowest waves most.", "Cahill's model gives 1.27 W/(m K) at 300 K for the conductivity that its lattice would have as a glass, which is roughly the least that it could have.", "Slack's formula gives 68 W/(m K) at 300 K, for 2 atoms in the primitive cell and a Grüneisen parameter of 1.34, which is only guessed from Poisson's ratio, 0.21. No scattering of phonons was calculated."]}, "run_times": {"this_calculation": ["BLYP relaxation in a fixed cell for the elastic constants, 2 runs (2 atoms, 9×9×9 k-mesh, 1 step): 3 s each on 4 vCPUs (Intel Xeon)."]}}